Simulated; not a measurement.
{"formula": "WTe2", "space_group": "R3m", "property": "Raman spectrum", "method": {"name": "harmonic modes at Γ, from force constants by displacements in r²SCAN+rVV10, and Born charges and Raman tensors by perturbation theory in r²SCAN, with Placzek's formula for a powder's areas at 532 nm and 300 K, off resonance", "program": "The DFT code, with our own scripts for the modes, their symmetries and their areas", "known_error": "In our tests on 40 insulators, half of 110 measured Raman lines were met within 1.4%, and nine in ten within 7%; the line of largest area was the one that is measured strongest in 8 of 10 crystals (whose spectra we took from memory), and no efficiency was set against a measured one."}, "notes": ["Strongest means of largest area. Widths aren't calculated, and a narrow line may stand taller.", "Only a few kinds of bond are examined in naming a mode's motion, so it may also stretch others.", "Polar modes are given at their transverse frequencies, with only the Raman area that is scattered within about 15 cm⁻¹ of those. Their longitudinal and oblique waves scatter at other frequencies, and are left out of the lines, the total and the shares.", "Stability away from Γ wasn't calculated.", "The values leave out spin–orbit coupling.", "The remaining notes are on the crystal's structure and ground state.", "Without spin–orbit coupling, a narrow gap in r²SCAN+rVV10 of a compound of Sb, Te, Hg or Tl can be too wide as well as too narrow.", "With spin–orbit coupling a gap in r²SCAN+rVV10 is usually too narrow, so it needn't be nearer the real one than the gap without."], "caution": "Some of these results are doubtful; see the notes after them.", "structure": {"cell": {"a": 3.543, "c": 21.452}, "sites": [["W", "3a", 0, 0, 0], ["Te", "3a", 0, 0, 0.2496], ["Te", "3a", 0, 0, 0.4172]], "relaxed_in": "r²SCAN+rVV10", "starting_structure": "a calculated one from the Open Quantum Materials Database"}, "values": {"lines_allowed_by_symmetry": 4, "strongest_line_cm-1": 184, "strongest_line_percent_of_area": 92, "strongest_line_efficiency_1e-9_per_cm_per_sr": 5500, "total_efficiency_1e-9_per_cm_per_sr": 6000, "lines": [{"frequency_cm-1": 125, "symmetry": "E", "area_percent_of_strongest": 3, "kinetic_energy_and_motion": "Te 100%"}, {"frequency_cm-1": 184, "symmetry": "A1", "area_percent_of_strongest": 100, "kinetic_energy_and_motion": "Te 100%"}, {"frequency_cm-1": 200, "symmetry": "E", "area_percent_of_strongest": 5, "kinetic_energy_and_motion": "W 58%, Te 42%"}, {"frequency_cm-1": 244, "symmetry": "A1", "area_percent_of_strongest": "<1", "kinetic_energy_and_motion": "W 58%, Te 42%; stretches W–Te"}], "optical_modes_by_where_symmetry_allows_them": {"Raman and infrared": "2A1 + 2E"}, "mean_electronic_permittivity": 14.3}, "ground_state": {"method": "r²SCAN+rVV10", "program": "dft", "energy_above_hull_meV_per_atom": 35, "magnetic_order": "none"}, "notes_on_the_results": {"notes": ["In the vibration at 184 cm⁻¹, with the largest move of an atom taken as 0.1 Å, the first-order changes of length include +0.06 to +0.07 Å for W–Te (2.72 Å long).", "For the three strongest lines, the sites with at least 15% of the kinetic energy are: Te2 (51%) and Te1 (49%) in the A1 line at 184 cm⁻¹; W (58%), Te1 (21%) and Te2 (21%) in the E line at 200 cm⁻¹; Te2 (50%) and Te1 (50%) in the E line at 125 cm⁻¹. An element's sites are numbered in the structure's order.", "With a least direct gap of only 1.17 eV in r²SCAN+rVV10, the Raman strengths are rough, and in our test a gap of 1.2 eV gave ZnO the wrong strongest line. They grow fast as a gap narrows, so any error in the gap shows in them, and a laser of 2.33 eV that is near the real gap, or above it, gives other strengths, by resonance.", "The remaining notes are on the crystal's structure and ground state.", "The crystal lies 35 meV per atom above another structure of this formula, one from the Materials Project in space group Pmn2_1."]}, "run_times": {"this_property": ["r²SCAN+rVV10 finite-difference Γ-point phonons with their ground state (3 atoms, 338 k-points): 12 s on 16 vCPUs (AMD EPYC).", "r²SCAN DFPT permittivity and Born charges with their ground state (3 atoms, 338 k-points, further k-points of its own for the field's response): 38 s on 4 vCPUs (AMD EPYC).", "r²SCAN DFPT Raman tensors and χ⁽²⁾ with their ground state (3 atoms, 7×7×7 k-mesh, 12×12×12 k-mesh for the density and further k-points of its own for the field's response): 53 s on 16 vCPUs (AMD EPYC).", "Together these used 20 vCPU-minutes."]}}